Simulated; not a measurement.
{"material": "amorphous B₀.₉Si₀.₁O₁.₅₅ on Ge₇Sn", "family": "amorphous insulators on silicon, germanium and other cubic channels", "design": {"channel": "Ge7Sn", "host": "B", "guest": "Si", "share": 0.1, "nitrogen": 0}, "what": "one periodic stack of amorphous B₀.₉Si₀.₁O₁.₅₅ and Ge₇Sn(001), with two interfaces", "formula": "Sn12B58Ge76O115Si6", "method": "A stack is periodic, with two abrupt interfaces on Ge₇Sn(001), and has no native oxide, interlayer, hydrogen or fixed charge. The insulator has just enough extra anions to take the electrons of the faces' cut bonds. The channel is an unstrained, ordered cell of eight atoms, and not a random alloy. The insulator was melted and quenched between the faces by the learned potential PET-MAD, with every mass set to 25 u, under restraints that keep the channel whole, its back bonds free of anions, the anions apart and the film unpolarised. Then r²SCAN relaxed it for up to about eight steps at one k-point, with the channel's inner planes held, and lined up the two sides by the potentials at their atoms. The insulator's edges are medians over 6 cells of the glass alone, which PET-MAD quenched and r²SCAN relaxed. They are from PBE0 with 1/ε∞ of exact exchange, in one snapshot of PET-MAD's zero-point and 300 K vibrations. The channel's edges are HSE06's at r²SCAN's lattice, with the valence edge raised as spin–orbit coupling raises r²SCAN's. The code is our DFT code, but for the channel's lattice and spin–orbit shift and the glass's ε∞, which are VASP's.", "check_against_measurements": {"summary": "This method failed its check, against internal photoemission from one group on 12 channels and photoemission from seven groups on silicon. Between channels, a change in the insulator's conduction edge over the channel's valence edge was 0.68 eV off (root mean square), where 0.5 was allowed and predicting no change gives 0.70. A change of insulator was 0.69 eV off for electrons, against 0.64, and 0.87 for holes, against 0.92. Without silica, both were about twice as far off as predicting no change. Against internal photoemission, the conduction edges of insulators other than silica lay 0.5 eV too low on silicon, on average, and 0.5 eV too high on germanium. Barriers for holes were 0.7 eV too high on average, and Al₂O₃'s and HfO₂'s on silicon 0.9 to 2.3 eV too high. Nine of the alloy channels weren't compared, SiGe among them. The channel's gap, which the barrier for electrons subtracts, is unchecked, as are the density, the permittivity and the bonds.", "properties": {}}, "caveats": ["The potential feels no long-range field, and it sets where the ions near the interface end up, and so the interface's dipole. Melting eight pairs again in r²SCAN moved their mean barriers by up to 0.7 eV, and the standard errors leave that out.", "A stack has a gap if r²SCAN gives it over 0.3 eV at its one k-point. The others are averaged in, and the mean is unsound if they are the majority.", "By our own rule, a cell is partly crystallised if its cations' strongest Bragg peak is over half a perfect crystal's. Glassy ones have 0.15 to 0.4 of it, and some lie between.", "The hybrid's gaps of these glasses can miss those of real films by about 2 eV either way. Silica's is 9.9 eV against a measured 8.9 (Afanas'ev and Stesmans, 2000)."], "caution": "Some of these results are doubtful; see the notes after them.", "this_stack": {"electron_barrier_ev": 5.026, "hole_barrier_ev": 5.606, "r2scan_gap_at_one_k_point_ev": 0.592}, "mean_of_all_stacks": {"electron_barrier_ev": 4.95, "hole_barrier_ev": 5.682, "percent_with_a_gap": 90.0}, "partly_crystallised": false, "strongest_bragg_peak_of_the_cations": 0.113, "mean_atom_of_the_channel_faces": {"bonds_to_insulator_anions": 1.938, "bonds_to_insulator_cations": 0.0, "bonds_along_the_face": 0.0, "share_with_under_four_bonds": 0.062}, "largest_force_left_ev_angstrom": 0.216, "quench_ps": 14.1, "structure_from_learned_potential": {"lattice_angstrom": [[11.592, 0.0, 0.0], [0.0, 11.592, 0.0], [0.0, 0.0, 34.877]], "sites_fractional": [["Ge", 0.0031, 0.9715, 0.4133], ["Ge", 0.2792, 0.277, 0.4176], ["Ge", 0.0511, 0.5269, 0.4191], ["Ge", 0.2447, 0.7591, 0.4172], ["Ge", 0.519, 0.9864, 0.4144], ["Ge", 0.6915, 0.2094, 0.4206], ["Ge", 0.4887, 0.461, 0.4283], ["Ge", 0.7104, 0.7352, 0.411], ["Ge", 0.1428, 0.3843, 0.3749], ["Sn", 0.3728, 0.1154, 0.3763], ["Ge", 0.1246, 0.8631, 0.3692], ["Sn", 0.4181, 0.6378, 0.3867], ["Ge", 0.6117, 0.3636, 0.3776], ["Sn", 0.8766, 0.134, 0.3813], ["Ge", 0.6347, 0.88, 0.3676], ["Sn", 0.8759, 0.616, 0.3801], ["Ge", 0.0086, 0.259, 0.3353], ["Ge", 0.2435, 0.9943, 0.3315], ["Ge", 0.9942, 0.7433, 0.3317], ["Ge", 0.2654, 0.5124, 0.3351], ["Ge", 0.4976, 0.2477, 0.3322], ["Ge", 0.7583, 0.0089, 0.3318], ["Ge", 0.5064, 0.7583, 0.3306], ["Ge", 0.7439, 0.4886, 0.3359], ["Ge", 0.125, 0.125, 0.2922], ["Ge", 0.375, 0.375, 0.2922], ["Ge", 0.125, 0.625, 0.2922], ["Ge", 0.375, 0.875, 0.2922], ["Ge", 0.625, 0.125, 0.2922], ["Ge", 0.875, 0.375, 0.2922], ["Ge", 0.625, 0.625, 0.2922], ["Ge", 0.875, 0.875, 0.2922], ["Ge", 0.0041, 0.9959, 0.252], ["Ge", 0.2459, 0.2541, 0.252], ["Ge", 0.0041, 0.4959, 0.252], ["Ge", 0.2459, 0.7541, 0.252], ["Ge", 0.5041, 0.9959, 0.252], ["Ge", 0.7459, 0.2541, 0.252], ["Ge", 0.5041, 0.4959, 0.252], ["Ge", 0.7459, 0.7541, 0.252], ["Ge", 0.125, 0.375, 0.2091], ["Sn", 0.375, 0.125, 0.2091], ["Ge", 0.125, 0.875, 0.2091], ["Sn", 0.375, 0.625, 0.2091], ["Ge", 0.625, 0.375, 0.2091], ["Sn", 0.875, 0.125, 0.2091], ["Ge", 0.625, 0.875, 0.2091], ["Sn", 0.875, 0.625, 0.2091], ["Ge", 0.0041, 0.2541, 0.1662], ["Ge", 0.2459, 0.9959, 0.1662], ["Ge", 0.0041, 0.7541, 0.1662], ["Ge", 0.2459, 0.4959, 0.1662], ["Ge", 0.5041, 0.2541, 0.1662], ["Ge", 0.7459, 0.9959, 0.1662], ["Ge", 0.5041, 0.7541, 0.1662], ["Ge", 0.7459, 0.4959, 0.1662], ["Ge", 0.125, 0.125, 0.126], ["Ge", 0.375, 0.375, 0.126], ["Ge", 0.125, 0.625, 0.126], ["Ge", 0.375, 0.875, 0.126], ["Ge", 0.625, 0.125, 0.126], ["Ge", 0.875, 0.375, 0.126], ["Ge", 0.625, 0.625, 0.126], ["Ge", 0.875, 0.875, 0.126], ["Ge", 0.0002, 0.9943, 0.0853], ["Ge", 0.2493, 0.2526, 0.086], ["Ge", 0.0029, 0.4933, 0.0854], ["Ge", 0.2527, 0.7509, 0.0869], ["Ge", 0.5014, 0.9947, 0.0853], ["Ge", 0.751, 0.2517, 0.0868], ["Ge", 0.5025, 0.4958, 0.0858], ["Ge", 0.7506, 0.7541, 0.0849], ["Ge", 0.1244, 0.3682, 0.0442], ["Sn", 0.3789, 0.1289, 0.0418], ["Ge", 0.1255, 0.8656, 0.0473], ["Sn", 0.3836, 0.6308, 0.0413], ["Ge", 0.6244, 0.368, 0.0471], ["Sn", 0.88, 0.1315, 0.0411], ["Ge", 0.6255, 0.8752, 0.0435], ["Sn", 0.8835, 0.6267, 0.0412], ["Ge", 0.0406, 0.224, 0.9972], ["Ge", 0.2266, 0.0042, 0.0079], ["Ge", 0.0518, 0.7177, 0.0012], ["Ge", 0.2364, 0.5022, 0.0058], ["Ge", 0.5268, 0.2411, 0.9996], ["Ge", 0.7164, 0.027, 0.0048], ["Ge", 0.5474, 0.7238, 0.9984], ["Ge", 0.7342, 0.4978, 0.0069], ["O", 0.0118, 0.6231, 0.6645], ["O", 0.8023, 0.0536, 0.8551], ["O", 0.3566, 0.0594, 0.9316], ["O", 0.2773, 0.7062, 0.5667], ["B", 0.2768, 0.6518, 0.6014], ["O", 0.9805, 0.774, 0.7093], ["B", 0.0414, 0.114, 0.8717], ["O", 0.5245, 0.7624, 0.95], ["O", 0.7832, 0.379, 0.8083], ["B", 0.256, 0.6937, 0.776], ["B", 0.8599, 0.4845, 0.7121], ["O", 0.0479, 0.6386, 0.5993], ["B", 0.484, 0.2441, 0.5348], ["O", 0.9474, 0.2954, 0.7779], ["B", 0.9055, 0.0647, 0.5812], ["O", 0.3817, 0.3583, 0.4432], ["O", 0.91, 0.5879, 0.7221], ["B", 0.8626, 0.3471, 0.6604], ["B", 0.2427, 0.3567, 0.8054], ["B", 0.8346, 0.8571, 0.4653], ["O", 0.4584, 0.8983, 0.4506], ["O", 0.0883, 0.0283, 0.8945], ["O", 0.5592, 0.2049, 0.5077], ["B", 0.3967, 0.1024, 0.8976], ["Si", 0.2823, 0.669, 0.522], ["O", 0.8673, 0.3495, 0.9101], ["B", 0.847, 0.3125, 0.5326], ["O", 0.6893, 0.5308, 0.6024], ["B", 0.4741, 0.1366, 0.7317], ["O", 0.9907, 0.2097, 0.8868], ["B", 0.4277, 0.9568, 0.6219], ["B", 0.672, 0.555, 0.7068], ["O", 0.6344, 0.5999, 0.9879], ["O", 0.9896, 0.1265, 0.5988], ["O", 0.299, 0.9591, 0.7213], ["Si", 0.963, 0.7877, 0.9174], ["B", 0.3366, 0.2219, 0.5817], ["B", 0.2875, 0.0441, 0.7482], ["B", 0.3784, 0.6205, 0.8303], ["B", 0.4504, 0.3923, 0.5811], ["Si", 0.4568, 0.8307, 0.4912], ["O", 0.7212, 0.8454, 0.6183], ["O", 0.5786, 0.1507, 0.7492], ["O", 0.066, 0.7998, 0.8866], ["O", 0.6168, 0.9993, 0.8319], ["B", 0.8752, 0.0185, 0.5081], ["B", 0.9995, 0.194, 0.6308], ["O", 0.3114, 0.4017, 0.9762], ["O", 0.6099, 0.4771, 0.828], ["O", 0.1056, 0.0341, 0.4462], ["O", 0.1377, 0.3024, 0.8021], ["O", 0.4475, 0.071, 0.6296], ["O", 0.4652, 0.9048, 0.5895], ["O", 0.5514, 0.4891, 0.4738], ["O", 0.0528, 0.1065, 0.8325], ["O", 0.0306, 0.5004, 0.4685], ["O", 0.3631, 0.5656, 0.8648], ["O", 0.2794, 0.9131, 0.9711], ["B", 0.1759, 0.5065, 0.7659], ["B", 0.6453, 0.2233, 0.7696], ["B", 0.6652, 0.3879, 0.8101], ["B", 0.9709, 0.6604, 0.6991], ["O", 0.3694, 0.3252, 0.5985], ["B", 0.5892, 0.583, 0.8124], ["B", 0.5837, 0.7007, 0.922], ["B", 0.986, 0.6742, 0.6301], ["O", 0.4775, 0.132, 0.6928], ["O", 0.4126, 0.4815, 0.9238], ["B", 0.3214, 0.2226, 0.8511], ["O", 0.3189, 0.3262, 0.8331], ["O", 0.014, 0.2791, 0.9516], ["O", 0.3715, 0.2133, 0.8868], ["B", 0.7015, 0.49, 0.6391], ["O", 0.0121, 0.2188, 0.4487], ["Si", 0.5174, 0.5835, 0.5062], ["O", 0.1892, 0.6182, 0.7551], ["O", 0.0149, 0.7965, 0.9604], ["B", 0.8144, 0.8166, 0.6411], ["O", 0.6174, 0.0836, 0.4364], ["B", 0.5409, 0.9292, 0.5607], ["O", 0.5068, 0.9148, 0.5238], ["B", 0.1113, 0.1506, 0.4507], ["O", 0.3806, 0.5697, 0.517], ["O", 0.7406, 0.7907, 0.4579], ["B", 0.3031, 0.9539, 0.9351], ["B", 0.783, 0.6345, 0.9136], ["O", 0.6259, 0.6426, 0.7276], ["O", 0.6214, 0.1295, 0.9832], ["O", 0.9209, 0.8658, 0.4382], ["O", 0.7647, 0.3925, 0.6443], ["O", 0.5966, 0.3055, 0.7931], ["O", 0.7111, 0.2746, 0.466], ["O", 0.0515, 0.4342, 0.5992], ["B", 0.7352, 0.0002, 0.8275], ["O", 0.7455, 0.4732, 0.7226], ["O", 0.1801, 0.9227, 0.8341], ["O", 0.9129, 0.0576, 0.5423], ["O", 0.1629, 0.6218, 0.5038], ["O", 0.5997, 0.5742, 0.5437], ["B", 0.8898, 0.8491, 0.7083], ["O", 0.4906, 0.4925, 0.5961], ["O", 0.321, 0.7005, 0.6331], ["O", 0.7565, 0.5203, 0.9152], ["B", 0.8233, 0.9721, 0.9349], ["O", 0.0499, 0.4799, 0.5345], ["O", 0.7973, 0.4092, 0.9708], ["B", 0.7297, 0.94, 0.5954], ["O", 0.5011, 0.3543, 0.5478], ["Si", 0.173, 0.053, 0.816], ["B", 0.2144, 0.1796, 0.6357], ["B", 0.3269, 0.7905, 0.6578], ["B", 0.9573, 0.2752, 0.9171], ["O", 0.2961, 0.1686, 0.6641], ["O", 0.9047, 0.2481, 0.6452], ["O", 0.8779, 0.8968, 0.9116], ["B", 0.6661, 0.2535, 0.5016], ["O", 0.7075, 0.8068, 0.7556], ["O", 0.4599, 0.0326, 0.8737], ["O", 0.8705, 0.9171, 0.7395], ["O", 0.8932, 0.3697, 0.5629], ["O", 0.5275, 0.6312, 0.8973], ["B", 0.1118, 0.5366, 0.6017], ["O", 0.3237, 0.7851, 0.4989], ["B", 0.2896, 0.8424, 0.7254], ["O", 0.6514, 0.5533, 0.6681], ["B", 0.05, 0.3499, 0.7806], ["B", 0.5691, 0.0546, 0.8628], ["O", 0.2444, 0.1669, 0.5975], ["O", 0.1423, 0.6047, 0.983], ["B", 0.7859, 0.8903, 0.765], ["O", 0.2673, 0.4495, 0.7827], ["O", 0.2854, 0.7984, 0.7618], ["B", 0.4063, 0.4028, 0.9521], ["O", 0.8996, 0.7519, 0.6249], ["O", 0.2129, 0.2053, 0.4568], ["O", 0.8236, 0.01, 0.6021], ["O", 0.7001, 0.7179, 0.9169], ["O", 0.4839, 0.6351, 0.8133], ["Si", 0.1506, 0.9085, 0.8791], ["O", 0.7637, 0.2149, 0.7675], ["O", 0.9209, 0.2858, 0.5034], ["O", 0.8425, 0.9085, 0.5009], ["O", 0.2273, 0.5428, 0.6045], ["B", 0.4348, 0.5583, 0.8953], ["O", 0.8772, 0.0959, 0.4779], ["O", 0.1053, 0.2025, 0.6479], ["B", 0.8326, 0.2967, 0.7847], ["O", 0.4943, 0.3249, 0.9583], ["O", 0.6355, 0.1252, 0.886], ["O", 0.8967, 0.6662, 0.9112], ["O", 0.277, 0.1252, 0.8355], ["O", 0.3745, 0.1229, 0.7528], ["O", 0.7332, 0.2824, 0.5328], ["O", 0.2922, 0.77, 0.6946], ["O", 0.8006, 0.0831, 0.9227], ["O", 0.3949, 0.1799, 0.55], ["O", 0.5879, 0.6458, 0.4115], ["O", 0.651, 0.9669, 0.5679], ["O", 0.0711, 0.4525, 0.762], ["O", 0.1899, 0.0489, 0.7704], ["O", 0.1642, 0.629, 0.4198], ["O", 0.2837, 0.6657, 0.8131], ["B", 0.5934, 0.5339, 0.5803], ["B", 0.9319, 0.2016, 0.4775], ["B", 0.6699, 0.697, 0.7598], ["O", 0.7897, 0.9471, 0.7989], ["B", 0.8089, 0.4272, 0.9319], ["B", 0.9966, 0.4255, 0.5643], ["O", 0.8156, 0.8563, 0.6779], ["O", 0.2675, 0.8926, 0.9041], ["O", 0.1299, 0.1038, 0.9862], ["O", 0.3662, 0.8977, 0.6489], ["B", 0.0821, 0.5345, 0.5018], ["O", 0.7854, 0.938, 0.9701], ["B", 0.4042, 0.1225, 0.6626], ["O", 0.5326, 0.7136, 0.4899], ["O", 0.6763, 0.6409, 0.7941], ["O", 0.9143, 0.4019, 0.691], ["B", 0.7492, 0.0932, 0.8874]]}, "structure_after_r2scan": {"lattice_angstrom": [[11.592, 0.0, 0.0], [0.0, 11.592, 0.0], [0.0, 0.0, 34.877]], "sites_fractional": [["Ge", 0.0053, 0.9727, 0.4141], ["Ge", 0.2811, 0.2762, 0.4164], ["Ge", 0.0556, 0.5237, 0.4178], ["Ge", 0.2435, 0.7447, 0.4057], ["Ge", 0.5235, 0.9821, 0.4111], ["Ge", 0.6988, 0.2016, 0.4188], ["Ge", 0.4962, 0.4573, 0.4266], ["Ge", 0.7179, 0.7329, 0.4096], ["Ge", 0.1491, 0.3857, 0.3739], ["Sn", 0.3739, 0.1126, 0.3769], ["Ge", 0.1208, 0.8679, 0.3673], ["Sn", 0.4302, 0.6326, 0.3857], ["Ge", 0.6162, 0.3561, 0.3773], ["Sn", 0.8807, 0.1306, 0.3806], ["Ge", 0.641, 0.8758, 0.3662], ["Sn", 0.8804, 0.6123, 0.3801], ["Ge", 0.011, 0.2605, 0.335], ["Ge", 0.245, 0.9958, 0.3306], ["Ge", 0.9933, 0.7419, 0.3308], ["Ge", 0.2676, 0.5173, 0.3345], ["Ge", 0.4966, 0.2461, 0.3319], ["Ge", 0.7595, 0.0094, 0.3307], ["Ge", 0.5078, 0.7578, 0.3297], ["Ge", 0.7442, 0.4879, 0.3355], ["Ge", 0.125, 0.125, 0.2922], ["Ge", 0.375, 0.375, 0.2922], ["Ge", 0.125, 0.625, 0.2922], ["Ge", 0.375, 0.875, 0.2922], ["Ge", 0.625, 0.125, 0.2922], ["Ge", 0.875, 0.375, 0.2922], ["Ge", 0.625, 0.625, 0.2922], ["Ge", 0.875, 0.875, 0.2922], ["Ge", 0.0041, 0.9959, 0.252], ["Ge", 0.2459, 0.2541, 0.252], ["Ge", 0.0041, 0.4959, 0.252], ["Ge", 0.2459, 0.7541, 0.252], ["Ge", 0.5041, 0.9959, 0.252], ["Ge", 0.7459, 0.2541, 0.252], ["Ge", 0.5041, 0.4959, 0.252], ["Ge", 0.7459, 0.7541, 0.252], ["Ge", 0.125, 0.375, 0.2091], ["Sn", 0.375, 0.125, 0.2091], ["Ge", 0.125, 0.875, 0.2091], ["Sn", 0.375, 0.625, 0.2091], ["Ge", 0.625, 0.375, 0.2091], ["Sn", 0.875, 0.125, 0.2091], ["Ge", 0.625, 0.875, 0.2091], ["Sn", 0.875, 0.625, 0.2091], ["Ge", 0.0041, 0.2541, 0.1662], ["Ge", 0.2459, 0.9959, 0.1662], ["Ge", 0.0041, 0.7541, 0.1662], ["Ge", 0.2459, 0.4959, 0.1662], ["Ge", 0.5041, 0.2541, 0.1662], ["Ge", 0.7459, 0.9959, 0.1662], ["Ge", 0.5041, 0.7541, 0.1662], ["Ge", 0.7459, 0.4959, 0.1662], ["Ge", 0.125, 0.125, 0.126], ["Ge", 0.375, 0.375, 0.126], ["Ge", 0.125, 0.625, 0.126], ["Ge", 0.375, 0.875, 0.126], ["Ge", 0.625, 0.125, 0.126], ["Ge", 0.875, 0.375, 0.126], ["Ge", 0.625, 0.625, 0.126], ["Ge", 0.875, 0.875, 0.126], ["Ge", 0.9996, 0.9945, 0.085], ["Ge", 0.2483, 0.2533, 0.0857], ["Ge", 0.0019, 0.4936, 0.0855], ["Ge", 0.2513, 0.7529, 0.0866], ["Ge", 0.4995, 0.9955, 0.0853], ["Ge", 0.7506, 0.2527, 0.0868], ["Ge", 0.5011, 0.4967, 0.0863], ["Ge", 0.7507, 0.755, 0.0849], ["Ge", 0.1228, 0.3695, 0.0439], ["Sn", 0.3769, 0.1296, 0.0404], ["Ge", 0.1257, 0.868, 0.0457], ["Sn", 0.3816, 0.6305, 0.0411], ["Ge", 0.6222, 0.369, 0.0473], ["Sn", 0.8778, 0.1315, 0.0401], ["Ge", 0.6244, 0.8763, 0.0438], ["Sn", 0.8829, 0.6271, 0.0405], ["Ge", 0.0373, 0.2268, 0.9969], ["Ge", 0.2239, 0.0076, 0.0056], ["Ge", 0.0496, 0.7201, 0.0001], ["Ge", 0.2331, 0.5044, 0.0057], ["Ge", 0.5257, 0.2439, 0.9992], ["Ge", 0.7122, 0.0281, 0.0048], ["Ge", 0.5443, 0.7251, 0.9992], ["Ge", 0.7299, 0.5001, 0.0077], ["O", 0.9677, 0.6438, 0.6559], ["O", 0.8044, 0.0534, 0.8543], ["O", 0.3591, 0.0518, 0.9249], ["O", 0.2877, 0.7106, 0.5618], ["B", 0.2627, 0.6592, 0.5958], ["O", 0.9626, 0.7928, 0.7029], ["B", 0.0288, 0.1134, 0.871], ["O", 0.5166, 0.7616, 0.9506], ["O", 0.7432, 0.4, 0.8089], ["B", 0.225, 0.708, 0.7792], ["B", 0.8705, 0.4947, 0.7108], ["O", 0.0395, 0.6736, 0.595], ["B", 0.4763, 0.2487, 0.5307], ["O", 0.9159, 0.3061, 0.7893], ["B", 0.8981, 0.0661, 0.5826], ["O", 0.3863, 0.3575, 0.4408], ["O", 0.9192, 0.6001, 0.7191], ["B", 0.8688, 0.3694, 0.6574], ["B", 0.2134, 0.3728, 0.8116], ["B", 0.8419, 0.85, 0.4652], ["O", 0.459, 0.8891, 0.4458], ["O", 0.0742, 0.0247, 0.8928], ["O", 0.5482, 0.2094, 0.5026], ["B", 0.3972, 0.0959, 0.8908], ["Si", 0.2828, 0.6633, 0.5178], ["O", 0.8545, 0.3443, 0.9105], ["B", 0.8304, 0.3136, 0.5346], ["O", 0.685, 0.5657, 0.6038], ["B", 0.4589, 0.1339, 0.7303], ["O", 0.9813, 0.2082, 0.8874], ["B", 0.4179, 0.9517, 0.62], ["B", 0.6846, 0.5696, 0.7094], ["O", 0.631, 0.6016, 0.988], ["O", 0.9828, 0.1208, 0.6025], ["O", 0.2748, 0.9593, 0.7186], ["Si", 0.9538, 0.7843, 0.9166], ["B", 0.3346, 0.2264, 0.5795], ["B", 0.2686, 0.0435, 0.7462], ["B", 0.35, 0.6454, 0.8339], ["B", 0.4548, 0.3917, 0.5793], ["Si", 0.4526, 0.8246, 0.4868], ["O", 0.7041, 0.8739, 0.6126], ["O", 0.5608, 0.1566, 0.7484], ["O", 0.052, 0.7971, 0.8838], ["O", 0.6244, 0.9991, 0.8266], ["B", 0.8854, 0.9975, 0.5124], ["B", 0.9942, 0.2065, 0.6291], ["O", 0.3068, 0.4037, 0.9757], ["O", 0.5651, 0.4978, 0.8213], ["O", 0.1112, 0.0404, 0.4444], ["O", 0.1067, 0.3213, 0.8121], ["O", 0.4339, 0.0661, 0.6278], ["O", 0.4482, 0.9051, 0.5858], ["O", 0.5582, 0.4852, 0.4726], ["O", 0.0397, 0.109, 0.8316], ["O", 0.0338, 0.4903, 0.4667], ["O", 0.3388, 0.5845, 0.8674], ["O", 0.2715, 0.9186, 0.9673], ["B", 0.1354, 0.5242, 0.7741], ["B", 0.6191, 0.2341, 0.7696], ["B", 0.6255, 0.4088, 0.8058], ["B", 0.9524, 0.6792, 0.6928], ["O", 0.3749, 0.3249, 0.5975], ["B", 0.5565, 0.6124, 0.8137], ["B", 0.5729, 0.6988, 0.9224], ["B", 0.965, 0.7075, 0.6227], ["O", 0.4649, 0.1239, 0.6914], ["O", 0.4001, 0.473, 0.9201], ["B", 0.3113, 0.2251, 0.8487], ["O", 0.3009, 0.3329, 0.8337], ["O", 0.0079, 0.284, 0.9514], ["O", 0.3737, 0.2087, 0.8815], ["B", 0.7099, 0.5229, 0.6397], ["O", 0.0053, 0.2158, 0.4557], ["Si", 0.5193, 0.5799, 0.5043], ["O", 0.148, 0.6345, 0.7615], ["O", 0.0122, 0.7962, 0.9585], ["B", 0.7992, 0.8475, 0.6346], ["O", 0.6244, 0.0751, 0.4337], ["B", 0.5199, 0.9368, 0.5566], ["O", 0.4899, 0.9131, 0.5199], ["B", 0.1087, 0.1561, 0.4523], ["O", 0.3814, 0.5643, 0.5134], ["O", 0.7441, 0.7917, 0.4564], ["B", 0.2965, 0.9531, 0.9309], ["B", 0.7729, 0.6309, 0.9139], ["O", 0.6316, 0.6419, 0.7343], ["O", 0.6185, 0.131, 0.9825], ["O", 0.929, 0.8616, 0.4385], ["O", 0.7763, 0.4269, 0.642], ["O", 0.5634, 0.3258, 0.7865], ["O", 0.7167, 0.2642, 0.4649], ["O", 0.0158, 0.4693, 0.5972], ["B", 0.7435, 0.0023, 0.8248], ["O", 0.7572, 0.4825, 0.7222], ["O", 0.1657, 0.9252, 0.8319], ["O", 0.9274, 0.0234, 0.5475], ["O", 0.1602, 0.6129, 0.5045], ["O", 0.5986, 0.575, 0.5427], ["B", 0.8747, 0.8713, 0.702], ["O", 0.5002, 0.4869, 0.596], ["O", 0.2886, 0.7032, 0.6305], ["O", 0.7466, 0.5168, 0.9151], ["B", 0.8159, 0.9691, 0.9347], ["O", 0.0075, 0.5072, 0.532], ["O", 0.7901, 0.4097, 0.9713], ["B", 0.7044, 0.9715, 0.5909], ["O", 0.4951, 0.3584, 0.544], ["Si", 0.1586, 0.056, 0.8146], ["B", 0.2086, 0.1896, 0.633], ["B", 0.3111, 0.788, 0.6562], ["B", 0.9479, 0.2741, 0.9176], ["O", 0.2867, 0.169, 0.662], ["O", 0.9013, 0.2704, 0.6396], ["O", 0.866, 0.8914, 0.911], ["B", 0.6592, 0.2507, 0.4989], ["O", 0.7484, 0.7932, 0.7557], ["O", 0.4574, 0.0287, 0.8651], ["O", 0.8602, 0.9435, 0.7327], ["O", 0.8616, 0.3913, 0.5618], ["O", 0.5135, 0.6299, 0.8984], ["B", 0.0881, 0.5639, 0.5964], ["O", 0.3197, 0.7745, 0.4914], ["B", 0.2693, 0.8427, 0.7237], ["O", 0.6682, 0.5842, 0.6707], ["B", 0.0159, 0.3654, 0.7915], ["B", 0.5698, 0.0477, 0.8575], ["O", 0.2391, 0.1767, 0.595], ["O", 0.141, 0.6076, 0.9822], ["B", 0.8006, 0.8972, 0.7627], ["O", 0.2302, 0.4687, 0.7894], ["O", 0.2652, 0.8025, 0.7605], ["B", 0.4001, 0.4028, 0.9511], ["O", 0.8903, 0.7955, 0.6164], ["O", 0.2076, 0.2174, 0.4564], ["O", 0.791, 0.0503, 0.5975], ["O", 0.6893, 0.7137, 0.9164], ["O", 0.4543, 0.6682, 0.8171], ["Si", 0.1367, 0.906, 0.8769], ["O", 0.7368, 0.2227, 0.7741], ["O", 0.917, 0.2687, 0.5128], ["O", 0.8545, 0.8893, 0.5022], ["O", 0.2036, 0.5542, 0.5952], ["B", 0.4173, 0.5619, 0.8956], ["O", 0.8807, 0.0818, 0.4845], ["O", 0.1015, 0.2235, 0.6443], ["B", 0.7997, 0.3105, 0.7907], ["O", 0.4908, 0.3282, 0.9579], ["O", 0.631, 0.1121, 0.884], ["O", 0.8869, 0.6626, 0.912], ["O", 0.2635, 0.1302, 0.8323], ["O", 0.3596, 0.1173, 0.751], ["O", 0.7178, 0.2816, 0.5316], ["O", 0.2742, 0.769, 0.6931], ["O", 0.7953, 0.0801, 0.922], ["O", 0.3884, 0.1846, 0.5469], ["O", 0.5973, 0.6421, 0.4107], ["O", 0.6232, 0.9914, 0.5635], ["O", 0.0309, 0.4683, 0.7723], ["O", 0.1723, 0.0526, 0.7687], ["O", 0.1604, 0.6343, 0.4242], ["O", 0.2531, 0.6868, 0.8167], ["B", 0.5952, 0.5429, 0.5801], ["B", 0.9295, 0.1899, 0.4847], ["B", 0.6768, 0.7045, 0.7647], ["O", 0.8038, 0.9526, 0.7967], ["B", 0.7987, 0.4243, 0.9324], ["B", 0.9611, 0.4534, 0.5628], ["O", 0.7989, 0.8797, 0.672], ["O", 0.255, 0.8901, 0.9008], ["O", 0.128, 0.109, 0.9844], ["O", 0.367, 0.8881, 0.6483], ["B", 0.0699, 0.537, 0.5006], ["O", 0.7801, 0.9372, 0.9702], ["B", 0.3929, 0.1183, 0.6609], ["O", 0.5329, 0.7107, 0.4882], ["O", 0.6489, 0.6768, 0.8011], ["O", 0.9231, 0.4107, 0.6897], ["B", 0.7462, 0.0876, 0.8864]]}, "definitions": "The barrier for holes is the channel's valence edge less the insulator's, and that for electrons is the insulator's conduction edge less the channel's. By our own rule, the glass's valence edge passes over one filled level for every 20 anions, which in oxides usually puts it 0.2 to 0.7 eV under the highest, and with nitrogen can put it further. Its conduction edge passes over up to as many empty levels that are spread over fewer than ten atoms.", "notes_on_the_results": {"caveats": ["The channel has next to no gap in this calculation, and any that the real one has would lower the barrier for electrons."]}, "run_times": ["r²SCAN and HSE06 on the channel's crystal in our DFT code (8 atoms): 55 s on 16 vCPUs (Intel Xeon).", "melt, quench and vibrations of the glass with PET-MAD, 6 runs (130 atoms): 2,673 to 3,858 s each on 4 vCPUs (AMD EPYC).", "r²SCAN relaxation of the glass in our DFT code, 6 runs (130 atoms): 301 to 851 s each on 16 vCPUs (AMD EPYC).", "levels of the glass in our DFT code, once with HSE06 and twice with dielectric-dependent PBE0, 6 runs (130 atoms): 257 to 444 s each on 16 vCPUs (AMD EPYC).", "melt and quench of the insulator on the channel with PET-MAD, 10 runs (267 atoms): 595 to 1,509 s each on 16 vCPUs (AMD EPYC, Intel Xeon).", "r²SCAN relaxation of the stack in our DFT code, 10 runs (267 atoms): 287 to 730 s each on 16 vCPUs (AMD EPYC, Intel Xeon)."]}